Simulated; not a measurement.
{"material": "amorphous La₅₇Y₄₃ oxynitride with 30% N", "family": "amorphous high-κ oxides", "design": {"base": "La", "second": "Y", "second_percent": 43, "third": null, "third_percent": 0, "fourth": null, "fourth_percent": 0, "nitrogen": 30}, "nominal_atomic_percent": {"La": 24.74, "N": 16.98, "O": 39.62, "Y": 18.66}, "method": "One cell of this glass, which learned potentials quenched from the melt and DFT then relaxed. One cell's values scatter about the glass's. Springs kept the hot anions from pairing. So fast a quench leaves more disorder than a real glass has, and the composition may really crystallise or unmix. VASP then calculated the cells in r²SCAN+rVV10 at one k-point, without spin. A cell counts as relaxed if no force is over 0.15 eV/Å. A learned potential proposes how the ions follow a strain or a field, and directions in which it slides are pinned. That can leave one cell's modulus a fifth too high. The moduli are Voigt's averages, an upper bound. Neighbours are counted within 1.32 times the cation's usual distance to its three nearest anions, and their means are over the cations. The mean bond length averages each kind of bond's median. The formation energy is from the elements' crystals and molecules, whose runs had their own cutoff and k-meshes, with no correction. The electrons' responses are plain r²SCAN's. The spectrum is of independent electrons on a finer mesh, with the empty bands raised by HSE06's shift. Tauc's line is fitted where α is 30,000 to 200,000 per cm, and no gap is given where it ends well below the cells' lowest transitions. The index is at 633 nm, from ε∞ in a finite field, with that spectrum's dispersion.", "check_against_measurements": {"summary": "Against measurements on dense films and bulk glasses of oxides and oxynitrides, this method's mean error, and its root-mean-square error in a change, were: density 1% low and 5% (45 cases); Young's modulus 18% low and 21% (29 cases); index 1% high and 3% (34 cases); dielectric constant κ 3% low and 37% (76 cases); Tauc gap 13% low and 23% (31 cases, and 1 with no value). Over amorphous materials of all sorts, they were 1% high and 2% for 50 bond lengths, and 1% high and 13% for 53 coordination numbers. No formation energy or thermal conductivity was compared.", "properties": {"density": {"bar": "met", "least_change_taken_as_resolved": "12%"}, "Young's modulus": {"bar": "missed, with an error in a change of 21% (23% among films), against a bar of 11% and 64% for predicting no change", "least_change_taken_as_resolved": "26%"}, "refractive index": {"bar": "missed, with an error in a change of 4.1% among films, against a bar of 3.5% and 19% for predicting no change", "least_change_taken_as_resolved": "7%"}, "dielectric constant κ": {"bar": "missed, with an error in a change of 37% (45% among films), against a bar of 15% and 90% for predicting no change", "least_change_taken_as_resolved": "57%"}, "Tauc gap": {"bar": "missed, with an error in a change of 23%, against a bar of 9% and 39% for predicting no change", "least_change_taken_as_resolved": "26%"}, "mean bond length": {"bar": "missed, with an error in a change of 2.7% among films, against a bar of 2% and 22% for predicting no change", "least_change_taken_as_resolved": "4%"}, "mean coordination number": {"bar": "missed, with an error in a change of 13% (15% among films), against a bar of 10% and 69% for predicting no change", "least_change_taken_as_resolved": "17%"}}}, "known_limit": "In the comparison with measurements, five of nine films with much La or Zr had a calculated κ of 1.6 to 1.8 times the measured one, though two of LaLuO₃ had a third too little. So a rise in κ that comes from adding either may not be real.", "atoms_in_the_cell": {"La": 25, "N": 17, "O": 39, "Y": 18}, "density_g_per_cm3": 5.725, "youngs_modulus_gpa": 79.451, "mean_coordination": 5.558, "mean_bond_length_angstrom": 2.411, "formation_energy_ev_per_atom": -2.934, "bulk_modulus_gpa": 71.612, "shear_modulus_gpa": 30.208, "failures": [], "structure_from_the_learned_potential": {"cubic_cell_side_angstrom": 12.026, "positions_angstrom": {"La": [[0.667, 9.566, 0.788], [5.675, 4.082, 1.42], [3.071, 3.305, 11.282], [8.129, 5.541, 3.872], [2.119, 6.541, 1.262], [3.436, 9.434, 10.381], [1.694, 9.407, 6.985], [3.086, 9.819, 3.428], [11.177, 9.9, 9.781], [10.345, 3.988, 7.45], [8.929, 8.549, 1.515], [4.174, 5.828, 4.5], [6.785, 6.524, 7.659], [1.244, 6.41, 9.477], [10.638, 0.353, 7.144], [11.806, 2.991, 10.873], [6.361, 11.498, 1.395], [8.375, 11.824, 4.303], [10.037, 7.985, 6.516], [2.852, 0.251, 1.024], [11.291, 10.043, 3.904], [4.728, 11.538, 6.855], [4.488, 1.916, 3.882], [5.5, 0.866, 10.158], [5.31, 7.973, 1.188]], "N": [[11.947, 2.289, 6.329], [5.348, 8.035, 10.448], [3.174, 4.971, 9.63], [1.174, 11.368, 2.817], [10.758, 2.833, 2.233], [9.55, 3.087, 11.371], [4.352, 5.826, 0.591], [2.157, 2.298, 4.142], [10.565, 10.424, 1.702], [10.805, 0.435, 4.292], [1.025, 1.661, 0.48], [3.335, 1.827, 9.496], [0.25, 10.955, 7.833], [4.524, 7.985, 3.54], [3.794, 2.535, 1.571], [8.545, 2.367, 8.492], [1.736, 5.293, 3.429]], "O": [[5.534, 4.091, 3.741], [4.657, 11.537, 11.648], [11.163, 5.046, 9.428], [8.854, 7.662, 4.615], [3.217, 10.92, 8.468], [9.515, 10.307, 5.979], [9.032, 5.96, 7.49], [3.128, 4.748, 6.39], [0.704, 4.715, 0.45], [5.717, 3.473, 11.029], [8.697, 3.358, 5.418], [8.171, 8.408, 8.338], [7.466, 10.099, 3.091], [7.54, 5.923, 10.014], [7.088, 9.496, 0.408], [8.159, 4.301, 1.732], [9.359, 11.123, 9.027], [6.157, 9.741, 6.146], [7.533, 0.898, 11.689], [9.429, 8.355, 11.097], [2.797, 11.069, 5.537], [0.904, 8.246, 2.676], [6.138, 4.215, 8.094], [4.452, 11.743, 2.834], [3.149, 9.309, 0.995], [11.26, 7.928, 8.658], [7.394, 0.373, 6.319], [7.163, 7.116, 2.402], [10.307, 6.419, 2.436], [11.323, 4.978, 5.364], [2.367, 8.179, 8.708], [4.946, 1.898, 6.51], [7.312, 1.198, 2.733], [6.32, 10.97, 9.045], [11.395, 1.139, 9.536], [6.374, 6.435, 5.43], [0.109, 8.256, 5.441], [1.283, 10.823, 10.834], [1.166, 7.693, 11.412]], "Y": [[4.003, 3.527, 7.969], [1.608, 0.272, 9.239], [7.198, 9.178, 10.302], [1.573, 3.262, 2.17], [1.377, 3.95, 5.447], [9.193, 1.018, 10.122], [8.612, 2.265, 1.273], [1.175, 0.566, 4.911], [6.605, 8.471, 4.386], [11.516, 0.585, 1.91], [5.053, 5.845, 10.491], [7.805, 10.479, 7.449], [7.143, 2.531, 6.752], [10.438, 4.734, 1.146], [9.604, 6.738, 9.621], [7.654, 3.792, 10.054], [11.99, 6.579, 3.907], [10.573, 2.734, 4.455]]}}, "structure_relaxed_by_dft": {"cubic_cell_side_angstrom": 11.985, "positions_angstrom": {"La": [[0.602, 9.581, 0.77], [5.662, 4.012, 1.438], [3.037, 3.351, 11.271], [8.302, 5.577, 3.735], [2.104, 6.541, 1.276], [3.471, 9.442, 10.352], [1.735, 9.313, 6.979], [2.981, 9.75, 3.418], [11.168, 9.894, 9.708], [10.267, 3.995, 7.458], [8.967, 8.541, 1.509], [4.143, 5.767, 4.427], [6.762, 6.498, 7.601], [1.179, 6.374, 9.576], [10.564, 0.369, 7.117], [11.831, 2.806, 10.73], [6.329, 11.471, 1.39], [8.332, 11.838, 4.289], [10.056, 7.95, 6.492], [2.802, 0.259, 0.999], [11.157, 9.963, 3.96], [4.725, 11.486, 6.802], [4.412, 1.865, 3.885], [5.419, 0.887, 10.083], [5.319, 7.955, 1.169]], "N": [[11.901, 2.367, 6.468], [5.377, 8.019, 10.504], [3.173, 5.003, 9.625], [1.167, 11.354, 2.823], [10.703, 2.876, 2.28], [9.602, 2.904, 11.319], [4.387, 5.804, 0.643], [2.073, 2.33, 4.187], [10.462, 10.486, 1.73], [10.786, 0.462, 4.372], [0.962, 1.646, 0.494], [3.221, 1.858, 9.494], [0.261, 10.919, 7.645], [4.496, 7.943, 3.552], [3.747, 2.503, 1.624], [8.501, 2.326, 8.473], [1.71, 5.312, 3.415]], "O": [[5.487, 4.016, 3.762], [4.632, 11.503, 11.601], [11.007, 5.05, 9.527], [9.566, 7.738, 4.251], [3.233, 10.888, 8.436], [9.415, 10.236, 5.944], [9.017, 5.967, 7.429], [3.118, 4.789, 6.347], [0.828, 4.644, 0.357], [5.685, 3.472, 10.989], [8.66, 3.282, 5.407], [8.124, 8.353, 8.314], [7.444, 10.093, 3.13], [7.552, 5.859, 9.997], [7.094, 9.473, 0.434], [8.131, 4.299, 1.603], [9.27, 11.004, 8.989], [6.075, 9.618, 6.178], [7.421, 0.932, 11.635], [9.43, 8.428, 11.024], [2.791, 11.039, 5.502], [0.826, 8.257, 2.636], [6.089, 4.218, 8.072], [4.414, 11.649, 2.82], [3.12, 9.207, 0.981], [11.251, 7.892, 8.588], [7.292, 0.354, 6.292], [7.215, 7.153, 2.48], [10.317, 6.326, 2.157], [11.189, 4.972, 5.273], [2.321, 8.152, 8.784], [4.884, 1.882, 6.585], [7.256, 1.228, 2.71], [6.271, 10.939, 9.016], [11.317, 0.89, 9.573], [6.67, 6.48, 5.331], [0.218, 8.233, 5.443], [1.333, 10.78, 10.762], [0.965, 7.665, 11.466]], "Y": [[3.939, 3.559, 7.958], [1.612, 0.25, 9.133], [7.207, 9.207, 10.289], [1.544, 3.25, 2.2], [1.33, 4.013, 5.455], [9.101, 0.93, 10.114], [8.609, 2.254, 1.291], [1.159, 0.544, 4.956], [6.509, 8.477, 4.343], [11.452, 0.598, 1.964], [5.087, 5.83, 10.472], [7.746, 10.412, 7.414], [7.076, 2.534, 6.73], [10.506, 4.642, 0.948], [9.541, 6.777, 9.594], [7.673, 3.735, 10.082], [11.819, 6.623, 3.835], [10.555, 2.756, 4.49]]}}, "run_times": ["melt and quench on the learned potential PET-MAD-S 1.6 (with VASP's single points, to correct its pressure), 6 runs (97 to 99 atoms): 7,526 to 13,697 s each on 4 vCPUs (AMD EPYC).", "r²SCAN+rVV10 relaxation in VASP, 5 runs (97 to 99 atoms): 767 to 2,801 s each on 16 vCPUs (AMD EPYC).", "r²SCAN response to a field in VASP, 3 runs (97 to 99 atoms): 4,538 to 4,787 s each on 16 vCPUs (AMD EPYC).", "r²SCAN response to a field in VASP (again, by damped steps, as the Born charges had missed their sum rule) (99 atoms): 3,650 s on 16 vCPUs (Intel Xeon).", "r²SCAN+rVV10 force constants in VASP, 3 runs (97 to 99 atoms): 1,084 to 1,305 s each on 16 vCPUs (AMD EPYC).", "r²SCAN+rVV10 elastic constants in VASP, 5 runs (97 to 99 atoms): 1,630 to 2,642 s each on 16 vCPUs (AMD EPYC, Intel Xeon).", "HSE06 levels in VASP, 3 runs (97 to 99 atoms): 553 to 668 s each on 16 vCPUs (AMD EPYC).", "r²SCAN optical spectrum in VASP, 3 runs (97 to 99 atoms): 1,195 to 1,655 s each on 16 vCPUs (AMD EPYC, Intel Xeon)."]}